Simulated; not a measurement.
{"formula": "K3YF6", "space_group": "P2_1/c", "property": "Seebeck coefficient against doping and temperature", "of": {"carriers": "electrons"}, "method": {"name": "Boltzmann equation at a constant relaxation time, on HSE06's bands with spin–orbit coupling, as our own script fitted them to its levels and r²SCAN's", "program": "The DFT code and BoltzTraP2 26.3.1", "known_error": "In our only tests with gaps over 1 eV in r²SCAN, on three oxides and TiCoSb, whose gaps reach 2.2 eV, it fell short of all 14 measured coefficients, typically by a third. Our checks add no k-points between the lines that a note describes, so a value can occasionally be off by several times what they show, above all where many bands cross near an edge, as in a supercell."}, "notes": ["Each mass is that of one parabolic band with as many electrons and the same conductivity or Seebeck coefficient.", "The values without an axis are for grains of all orientations side by side. In so low a symmetry the axes are the conductivity's principal ones, which are found anew at each doping and temperature.", "While one sign of carrier conducts, the coefficient depends on how the relaxation time changes with energy, and not on its length. The second set of values has scattering in proportion to the density of states, which in doped crystals missed measurements by more, nearly always falling short, and sometimes had the wrong sign.", "The highest power factor is sought among the dopings of 10¹⁷ to 10²¹ per cm³ that give the coefficient the carriers' own sign, and leave the Fermi level within 0.5 eV of the gap.", "Doping only moves the Fermi level in the static crystal's bands, which is crude at 10²¹ per cm³. Phonon drag and polarons are left out, and whether the crystal can be so doped or so heated isn't calculated.", "The remaining notes are on the crystal's structure and ground state.", "The gap of a halide in r²SCAN is typically 25 to 35% too narrow, by our tests."], "structure": {"cell": {"a": 6.291, "b": 6.57, "c": 10.805, "beta": 124.17}, "sites": [["K", "2a", 0, 0, 0], ["K", "4e", 0.2224, 0.0556, 0.7426], ["Y", "2d", 0.5, 0, 0.5], ["F", "4e", 0.1706, 0.1786, 0.4496], ["F", "4e", 0.2507, 0.7328, 0.4225], ["F", "4e", 0.3965, 0.0643, 0.2751]], "relaxed_in": "r²SCAN", "starting_structure": "a calculated one from the Materials Project"}, "values": {"net_doping_per_cm3": [1e+18, 1e+19, 1e+20, 1e+21], "seebeck_coefficient_microvolt_per_K": {"300 K": [-423, -230, -78, null], "600 K": [-513, -317, -138, null], "900 K": [-566, -369, -182, null]}, "seebeck_coefficient_with_scattering_by_density_of_states_microvolt_per_K": {"300 K": [-379, -190, -53, null], "600 K": [-467, -272, -103, null], "900 K": [-519, -323, -141, null]}, "seebeck_coefficient_by_axis_microvolt_per_K": {"best conducting": {"300 K": [null, null, -78, null], "600 K": [null, null, -138, null], "900 K": [-566, -369, -182, null]}, "second": {"300 K": [null, null, -78, null], "600 K": [-513, -316, -138, null], "900 K": [-566, -369, -182, null]}, "third": {"300 K": [-423, -230, -78, null], "600 K": [-513, -317, -138, null], "900 K": [-566, -369, -182, null]}}, "conductivity_over_relaxation_time_1e18_per_ohm_m_s": {"300 K": [null, null, 4.7, null], "600 K": [0.048, 0.47, 4.7, null], "900 K": [0.047, 0.47, 4.6, null]}, "conductivity_over_relaxation_time_by_axis_1e18_per_ohm_m_s": {"best conducting": {"300 K": [null, null, 4.8, null], "600 K": [null, null, 4.8, null], "900 K": [0.048, 0.48, 4.7, null]}, "second": {"300 K": [null, null, 4.7, null], "600 K": [0.047, 0.47, 4.7, null], "900 K": [0.047, 0.47, 4.6, null]}, "third": {"300 K": [0.047, 0.47, 4.6, null], "600 K": [0.047, 0.47, 4.6, null], "900 K": [0.046, 0.46, 4.6, null]}}, "fermi_level_above_the_conduction_band_bottom_eV": {"300 K": [-0.06, 0.01, 0.13, null], "600 K": [-0.18, -0.05, 0.11, null], "900 K": [-0.32, -0.13, 0.09, null]}, "conductivity_mass_in_electron_masses": {"300 K": [null, null, 0.6, null], "600 K": [0.59, 0.59, 0.6, null], "900 K": [0.6, 0.6, 0.61, null]}, "seebeck_mass_in_electron_masses": {"300 K": [0.58, 0.58, 0.58, null], "600 K": [0.58, 0.58, 0.59, null], "900 K": [0.58, 0.58, 0.59, null]}, "highest_power_factor_over_relaxation_time_1e10_W_per_m_K2_s": {"300 K": null, "600 K": 9.0, "900 K": 16}, "doping_at_that_power_factor_per_cm3": {"300 K": null, "600 K": 1e+20, "900 K": 2e+20}, "seebeck_coefficient_at_that_power_factor_microvolt_per_K": {"300 K": null, "600 K": -131, "900 K": -133}, "gap_of_these_bands_eV": 8.74}, "ground_state": {"method": "r²SCAN", "program": "dft", "energy_above_hull_meV_per_atom": 22, "magnetic_order": "none"}, "notes_on_the_results": {"notes": ["The bands are r²SCAN's, corrected by a fit to HSE06's own levels at 36 k-points. Near the edges the fit misses a point that is left out of it by about 1 meV, on average.", "The bands have a gap of 8.74 eV, against a gap of 7.42 eV in r²SCAN with spin–orbit coupling.", "Within 0.3 eV of their bottom, the conduction bands have minima at Γ (one valley).", "The sums count the calculated bands' states within 1.2 eV of the band edges, with BoltzTraP2's limit on the Fermi function's argument (fd._FD_XMAX) set to 60. For the second set, our script finds the mean squared velocity at each energy in bins of 0.005 meV, on up to eight randomly shifted k-meshes.", "BoltzTraP2 interpolated the bands from 370 k-points that symmetry leaves distinct, and misses further points near the edges by about 1 meV. The crystal's lattice planes lie up to 8.9 Å apart, so each k-point near a band edge was put on a line of 12 across the zone, at right angles to those planes. As a check, the sums were repeated with lines of half as many, and with a Fourier series that is smoother from one line to the next, each time with other random shifts. That changes the given tables of Seebeck coefficients and conductivities by 5% or less, with a coefficient's size taken as at least 86 μV/K and at most 500. Any that it changes by over 5%, or doesn't give, is null, as is an axis's coefficient wherever its conductivity is. So is any mass or power factor that rests on one, or itself changes by over 10%, or whose best doping isn't settled.", "A Seebeck coefficient is also null where the Fermi level would lie over 0.5 eV beyond the gap, which wasn't calculated."]}, "run_times": {"this_property": ["r²SCAN+SOC single point with band energies, 4 runs (20 atoms, 24 k-points): from 14 s (bands at 6 k-points) to 47 s (bands at 86 k-points) on 16 vCPUs (AMD EPYC), summing to 1.9 min.", "Gaussian-process model of a hybrid's correction to the bands, 3 runs: 1 s each on 4 vCPUs (Intel Xeon), summing to 3 s.", "HSE06+SOC single point with band energies, 3 runs (20 atoms, 12 k-points, light settings): from 61 s (bands at 9 k-points) to 80 s (bands at 12 k-points) on 32 vCPUs (AMD EPYC), summing to 3.4 min.", "r²SCAN+SOC single point with band energies, 3 runs (20 atoms, 24 k-points): from 63 s (bands at 86 k-points) to 5.0 min (bands at 85 k-points) on 16 vCPUs (Intel Xeon), summing to 7.9 min.", "BoltzTraP2, band interpolation and Boltzmann transport, 3 runs (20 atoms, 33 bands): from 48 s to 60 s (both of those: 370 irreducible k-points) on 4 vCPUs (AMD EPYC), summing to 2.6 min.", "BoltzTraP2, band interpolation and search for valleys (20 atoms, 33 bands, 119 irreducible k-points): 4 s on 4 vCPUs (AMD EPYC).", "Together these used 4.6 vCPU-hours."]}}